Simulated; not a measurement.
{"formula": "Ba5Si", "space_group": "C2/m", "property": "magnetic moments under pressure", "method": {"name": "r²SCAN, from cells of slightly less and more volume with the shape and atoms relaxed, at 0 K", "program": "dft", "known_error": "In our tests of r²SCAN on three strongly magnetic metals, the net moment's fall with pressure was within 12% of the measured one in two of them, but three times too small in YFe₂, and in 29 crystals whose d ln m/d ln V was 1 or more, another meta-GGA found no magnetic order in half, and typically differed by a factor of two in the rest."}, "caution": "The crystal's structure or ground state is in some doubt; see the notes after the results.", "values": {"log_moment_slope_with_log_volume": 0.44, "hydrostatic_bulk_modulus_GPa": 9.6}, "structure": {"cell": {"a": 15.51, "b": 4.335, "c": 11.121, "beta": 118.27}, "sites": [["Ba", "2a", 0, 0, 0], ["Ba", "4i", 0.3444, 0, 0.2521], ["Ba", "4i", 0.387, 0, 0.6104], ["Si", "2c", 0, 0, 0.5]], "relaxed_in": "r²SCAN", "starting_structure": "a calculated one from the Alexandria database"}, "ground_state": {"method": "r²SCAN", "program": "dft", "energy_above_hull_meV_per_atom": 70, "magnetic_order": "antiferromagnetic"}, "notes_on_the_results": {"notes": ["With 2% less and more volume (steps of 0.02 in ln V), and the shape and atoms relaxed, in the same magnetic order, the pressure changes by +0.20 and −0.19 GPa, which is a bulk modulus of 9.6 GPa. Each 1% of volume changes a by 0.34%, b by 0.14% and c by 0.46%, and the angles too.", "The integral of the spin density's size, which is 0.40 μB per atom, changes by −0.90% when squeezed and by +0.86% when stretched, so d ln m/d ln V is 0.44.", "The remaining notes are on the crystal's structure and ground state.", "DFT often gives a metal weak moments that the real one lacks, so this one's may not be real.", "Against the structure on which the magnetic orders were first compared, the lowest one's relaxation strains the crystal by up to 2.8% and shifts atoms by up to 0.07 Å."]}, "run_times": {"this_property": ["r²SCAN relaxation in a fixed cell, 7 runs (12 atoms, 144 k-points, spin-polarised): from 34 s (3 steps) to 88 s (2 steps) on 16 vCPUs, summing to 5.7 min."]}}